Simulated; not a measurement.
{"property": "adsorption energy", "adsorbate": "SiMe3(NMe2)", "adsorbate_name": "(dimethylamino)trimethylsilane", "adsorbate_formula": "C5H15NSi", "surface": "bare Cu(100)", "series": ["Adsorption of trimethylsilyl compounds, Me3SiX, on bare Cu(100), changing the group X", "Adsorption of SiMe3(NMe2) on bare Cu, changing the face"], "definition": "The energy of the slab with one adsorbate, less those of the relaxed clean slab and the free adsorbate, so that a negative one means binding. It has no zero-point, thermal or spin–orbit term.", "method": "Plane-wave PAW DFT, with a dipole correction and Gaussian smearing of 0.2 eV, extrapolated to none. r²SCAN+rVV10 relaxed the slabs at a cutoff of 570 eV with a shifted 2×2 mesh, and their energies are single points with a shifted 4×4 mesh. rev-vdW-DF2 and vdW-DF2 each relaxed the lowest structure and its references again, with no search of its own (so a looser form may be lower in it) and with the slab scaled to its own lattice, at 510 eV (570 for vdW-DF2). The free adsorbate is in a box, at Γ with 0.01 eV of smearing, relaxed from a conformer that the learned potential OrbMol chose. The DFT code's cutoffs are the middle of a smooth edge, and its single points have its search for lower electronic states. The slab's runs have no spin.", "slab": "The slab was cut from the bulk crystal, with 4 atomic layers. The lowest 2 are held at the bulk's places. Its cell has 64 Cu, and one adsorbate on one side, which is 0.99 per nm².", "search": "The learned potential PET-MAD with D3 and another learned potential proposed poses from 240 starts and 48 further moves. DFT took a few steps in 10 trials, and went on to relax 4. The search was for the whole molecule, and didn't look for its reactions, whose products may lie much lower. Starts were put in contact, so a barrier may lie between the gas and a structure here.", "known_errors": "Against 16 measured energies of NH₃ and small organic molecules on Cu, Ag, Au and Pt, r²SCAN+rVV10 failed our check. It missed them by 0.22 eV on average (31% of their mean), always binding too strongly, and changes between like cases by 0.22 eV (42%). The other methods' errors in the energies were 11% in rev-vdW-DF2, 34% in vdW-DF2 and 55% in RPBE (4 cases). None of those adsorbates had Si. Against the RPA on its own structures, on Cu, Ru, Mo and TiN, r²SCAN+rVV10 bound molecules more strongly by 0.42 eV on average (44%, in 38 cases), and atoms and radicals by 0.45 eV (12%, in 17). rev-vdW-DF2 did so by 21% and 13%. In 70 random cases, two searches that were at least as thorough as this one differed by over 0.05 eV in five (by up to 1.2 eV, or about 50%), and in a sixth only one of them found a minimum with the molecule whole. So a lower structure is missed in a few per cent or more. In 25 cases, 1.3 to 2 times the area moved the energy by 0.02 eV on average (1%), and 0.19 at most. On ten metallic faces two more held layers moved CO's and O's energies by 0.06 eV on average (2%), and by 0.13 at most.", "adsorption_energy_eV": {"r²SCAN+rVV10": -1.08, "rev-vdW-DF2": -0.81, "vdW-DF2": -0.61}, "agreement": "The 3 functionals agree on the sign. They span 0.47 eV, or 44% of r²SCAN+rVV10's value.", "log10_of_the_desorption_rate_per_s": {"about": "Only an estimate, which takes the binding energy for the barrier. Its prefactor of 1e16 per second is assumed, and could be off by two or three powers of ten. Each 0.1 eV of error in the energy is about another, and r²SCAN+rVV10 mostly binds too strongly, so the true rate is probably higher, and may lie outside the range. A reaction may come first.", "150 °C": {"r²SCAN+rVV10": 3, "range_over_the_functionals": [3, 9]}, "300 °C": {"r²SCAN+rVV10": 7, "range_over_the_functionals": [7, 11]}}, "in_r²SCAN+rVV10": {"geometry": {"about": "A bond here is a distance within 0.4 Å of the sum of two covalent radii, or 0.3 Å with H.", "binding": "Its N is bonded to 1 Cu of the surface.", "bonds_to_the_surface": {"adsorbate N (which had bonds to 2 C and 1 Si) to surface Cu": {"ang": [2.27], "bond_index_ICOBI": [0.15]}}, "height_of_its_lowest_N_over_the_outermost_Cu_ang": 2.5, "its_most_changed_bonds_free_and_adsorbed_ang": {"Si–N": [[1.735, 1.804]], "C–N": [[1.449, 1.476], [1.449, 1.476]]}, "angles_free_and_adsorbed_deg": {"at its bonded N": [[111.6, 120.0, 120.1], [107.8, 110.0, 110.1]]}, "largest_move_in_the_slab_but_for_H_ang": {"Cu": 0.25}, "shortest_distance_to_its_periodic_images_ang": 4.96}, "parts_of_the_energy_eV": {"straining_the_slab": 0.14, "straining_the_adsorbate": 0.19, "between_its_periodic_images_without_the_slab": -0.01, "joining_the_two_in_those_shapes": -1.4}, "rVV10's_term_within_the_whole_eV": -0.6, "bader_charges_e": {"net_on_the_adsorbate's_atoms": -0.01, "at_its_closest_bonds_before_and_after": {"adsorbate N (which had bonds to 2 C and 1 Si)": [-1.51, -1.42], "surface Cu": [-0.02, 0.16]}}, "dipole_of_the_free_adsorbate_debye": 0.21, "work_function_clean_and_covered_eV": [4.66, 3.44], "d_band_centre_of_the_clean_site_from_the_fermi_level_eV": {"Cu": -2.5}, "structure": {"about": "In Å, from the slab's nearest atom, with z along the outward normal.", "cell_ang": [[10.07, 0.0, 0.0], [0.0, 10.07, 0.0], [0.0, 0.0, 26.0]], "adsorbate": ["Si -0.81 -0.86 3.26", "C -2.61 -0.44 3.04", "H -2.91 -0.42 1.98", "H -3.22 -1.20 3.52", "H -2.87 0.53 3.47", "C -0.46 -2.64 2.83", "H -0.86 -3.28 3.62", "H 0.61 -2.87 2.75", "H -0.94 -2.95 1.90", "C -0.35 -0.61 5.06", "H 0.65 -0.97 5.29", "H -1.05 -1.18 5.67", "H -0.42 0.43 5.38", "C -0.15 1.65 2.54", "N 0.20 0.24 2.24", "C 1.63 0.06 2.56", "H -1.19 1.85 2.27", "H 0.49 2.32 1.94", "H 0.01 1.90 3.59", "H 1.94 -0.97 2.36", "H 1.85 0.31 3.60", "H 2.23 0.72 1.92"], "nearest_atoms_of_the_slab": ["Cu 0.00 0.00 0.00", "Cu 0.02 2.58 -0.28", "Cu -2.53 0.03 -0.27", "Cu 2.57 0.03 -0.27", "Cu 0.02 -2.52 -0.26", "Cu -2.51 -2.50 -0.28", "Cu 2.55 2.55 -0.28", "Cu -2.51 2.55 -0.27", "Cu 2.54 -2.50 -0.27", "Cu -5.01 0.02 -0.27", "Cu 0.02 -5.01 -0.28", "Cu -2.50 -5.01 -0.27", "Cu -5.02 -2.49 -0.26"]}}, "as_the_other_functionals_relaxed_it": {"rev-vdW-DF2": {"lattice_longer_by_percent": 1.3, "bond_from_its_N_to_Cu_ang": 2.34}, "vdW-DF2": {"lattice_longer_by_percent": 5.4, "binding": "No atom of it is within bonding distance of the surface, and it has no ordinary hydrogen bond.", "distance_from_its_H_to_Cu_ang": 2.55}}, "orbital_levels_from_the_vacuum_eV": {"about": "An empty level within 1.2 eV of the vacuum is left out.", "r²SCAN+rVV10": {"free_adsorbate": {"highest_filled": -4.97}}}, "runs_below": "They are those on the slab with its adsorbate, and any that ran out of memory. The references' had like inputs, and are left out with their warnings. The first steps were stopped after six on purpose, which the DFT code can call a failure.", "run_times": ["relaxations with a learned potential, and not DFT (86 atoms): 27 s on one shared H100.", "search for poses with the learned potential PET-MAD-S 1.6.0 and D3 (86 atoms): 1,440 s on 16 vCPUs (AMD EPYC).", "r²SCAN+rVV10 first steps from several poses in the DFT code, 3 runs (86 atoms): 456 to 1,023 s each on 8 vCPUs (AMD EPYC).", "r²SCAN+rVV10 relaxation, 4 runs (86 atoms): 98 to 1,041 s each on 8 vCPUs (AMD EPYC).", "r²SCAN+rVV10 single point, 2 runs (86 atoms): 281 to 520 s each on 16 vCPUs (AMD EPYC).", "rev-vdW-DF2 relaxation (86 atoms): 526 s on 8 vCPUs (AMD EPYC).", "rev-vdW-DF2 single point (86 atoms): 90 s on 16 vCPUs (AMD EPYC).", "vdW-DF2 relaxation (86 atoms): 677 s on 8 vCPUs (AMD EPYC).", "vdW-DF2 single point (86 atoms): 95 s on 16 vCPUs (AMD EPYC)."]}